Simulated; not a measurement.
{"formula": "BaInSb", "space_group": "Pnma", "property": "optical response and colour of a metal", "method": {"name": "r²SCAN+rVV10", "program": "dft", "known_error": "In our tests on 21 metals, its reflectance near 633 nm missed the measured one by 4 percentage points in the median, but by 19 to 28 in copper, TiN and AuAl₂, and in an earlier test by 38 in VN."}, "notes": ["The spectrum is that of independent particles, without local fields or spin–orbit coupling. The free electrons' damping isn't calculated, but taken as 0.1 eV. The transitions between bands are smeared by 0.1 eV, and their lifetimes, which would smooth peaks and dips, are left out.", "A reflectance is a flat surface's at normal incidence, and the colour is that of its mirror reflection in daylight. They and ε are means over polarisations. The film is free-standing and has that mean ε, and the sunlight is AM1.5G. The sphere is far smaller than the wavelength, and a value for a range is a mean over photon energy."], "caution": "Some of these results are doubtful; see the notes after them.", "structure": {"cell": {"a": 8.325, "b": 5.221, "c": 9.977}, "sites": [["Ba", "4c", 0.1358, 0.25, 0.1675], ["In", "4c", 0.4923, 0.25, 0.9318], ["Sb", "4c", 0.1539, 0.25, 0.8255]], "relaxed_in": "r²SCAN+rVV10", "starting_structure": "a calculated one from the Alexandria database"}, "values": {"unscreened_plasma_energy_of_free_electrons_eV": null, "polarisation_of_plasmon_and_onset": "none, as they are those of the mean ε", "lowest_plasmon_eV": null, "interband_onset_eV": null, "reflectance_percent": {"450 nm": 45, "550 nm": 47, "633 nm": 44, "650 nm": 44}, "permittivity_at_633_nm": {"ε1": 13, "ε2": 17}, "interband_ε2": {"0.5 eV": 19, "0.75 eV": 7.9, "1 eV": 4.9, "1.25 eV": 6.7, "1.5 eV": 10, "2 eV": 17, "3 eV": 14, "5 eV": 6.4}, "colour_CIELAB": {"L*": 74, "a*": -3, "b*": 1, "C*": 3}, "sunlight_absorbed_by_an_opaque_piece_percent": 57, "daylight_through_a_10_nm_film_percent": 25, "width_of_hyperbolic_range_eV": 0.0, "absorption_of_a_small_sphere_in_water_um2_per_um3": {"400 to 700 nm": 12, "700 to 1350 nm": 4.0}, "mean_interband_ε2_from_800_to_2500_nm": 8.3}, "ground_state": {"method": "r²SCAN+rVV10", "program": "dft", "energy_above_hull_meV_per_atom": 0, "magnetic_order": "none"}, "notes_on_the_results": {"notes": ["In this method it is a semimetal, whose few free carriers depend on how the Fermi level is smeared. Their plasma energy comes out about 1.0 eV (0.7 along a, 1.3 along b and 0.9 along c), which is too rough to count as a value, and the plasmon gets none either.", "Up to 8 eV, the mean ε₂ of the transitions between bands has a local peak of 18 at 2.3 eV. It is already over 1 at 0.3 eV, the lowest energy that is looked at, so no onset is given.", "At 633 nm, by axis, ε is 13 + 26i along a, 10 + 6.4i along b and 15 + 18i along c. Depending on the polarisation, it reflects 53% along a, 32% along b and 47% along c, a contrast of 21 points.", "The absorption of a small sphere of it in water has no strong, clear peak between 0.5 and 5 eV, but rises to 85 μm² per μm³ by 5 eV. The sphere's plasmon needs ε₁ near −3.5 and a small ε₂.", "From 2.45 eV to 4.88 eV, ε₁ is negative for one polarisation and positive for another, and that is the widest of several such stretches. But to count as hyperbolic it has to be larger in size than ε₂ in both, and no such range is 0.05 eV wide. Within that stretch it comes nearest at 3.44 eV, where ε is −2.4 + 9.7i along a, 2.6 + 9.7i along b and −1.5 + 17i along c."]}, "run_times": {"this_property": ["r²SCAN+rVV10 single point with independent-particle optics (12 atoms, 144 k-points, 72-point k-mesh for the optics, 213 bands, k·p interpolation between the k-points): 50 s on 16 vCPUs (AMD EPYC)."]}}